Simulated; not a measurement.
{"formula": "RbUF5", "space_group": "P2_1/c", "property": "electric field gradients and quadrupole couplings", "method": {"name": "r²SCAN+U (U = 1 eV on uranium)", "program": "dft", "known_error": "In our tests on 74 crystals, none a known magnet or with a U, 83 quadrupole couplings lay typically 10% from the measured ones, but small ones can be far off, and in four salts with nearly degenerate d orbitals Fe's Mössbauer splittings were mostly 1.6 to 3 times too large."}, "notes": ["The gradients are for atoms at rest. Vzz is the tensor's principal value of largest size. A coupling is the size of eQVzz/h, for the isotope's tabulated quadrupole moment Q (Stone, IAEA, INDC(NDS)-0833, 2021). A site's number counts its element's sites in the structure's order.", "Spin–orbit coupling is left out, which can move the gradients at and beside U. In our tests it moved some heavy elements' by next to nothing, and Bi's in Bi₂Se₃ by over half.", "The gradients are those of the magnetic state, whose order, uneven filling of the orbitals or slight distortion can give a site a gradient or an asymmetry that the structure's symmetry forbids. Where it makes a site's atoms differ, the largest is given. An NQR line leaves out the hyperfine field of that order, which would split it.", "The remaining notes are on the crystal's structure and ground state.", "The ground state's moments on uranium are the spins alone, without the orbital moments that spin–orbit coupling brings. The real moments on uranium, and their order, may be quite different, or they may vanish.", "In our tests on UO₂, CeO₂ and CeF₃, the gap in r²SCAN+U was about 1 to 3 eV too narrow (against the measured gaps in Chen and Kaltsoyannis, J. Phys. Chem. C 126, 11426, 2022; Lukens et al., Chemical Science, 2023; and Itoh et al., Journal of Luminescence, 2009).", "With spin–orbit coupling a gap in r²SCAN+U is usually too narrow, so it needn't be nearer the real one than the gap without.", "r²SCAN+U can choose the wrong magnetic order, or give one to a crystal that really has none."], "caution": "Some of these results are doubtful; see the notes after them.", "values": {"sites": {"Rb1": {"Vzz_1e21_V_per_m2": 3.01, "asymmetry": 0.94, "Vzz_axis": "at 63° to its shortest bond (to F)", "isotope": "87Rb", "quadrupole_coupling_size_MHz": 9.71, "highest_NQR_line_MHz": 5.53}, "Rb2": {"Vzz_1e21_V_per_m2": -3.27, "asymmetry": 0.42, "Vzz_axis": "towards a neighbouring F", "isotope": "87Rb", "quadrupole_coupling_size_MHz": 10.5, "highest_NQR_line_MHz": 5.42}, "U1": {"Vzz_1e21_V_per_m2": null}, "U2": {"Vzz_1e21_V_per_m2": null}, "F1": {"Vzz_1e21_V_per_m2": 2.82, "asymmetry": 0.48}, "F2": {"Vzz_1e21_V_per_m2": 3.01, "asymmetry": 0.34}, "F3": {"Vzz_1e21_V_per_m2": 4.39, "asymmetry": 0.4}, "F4": {"Vzz_1e21_V_per_m2": -3.69, "asymmetry": 0.53}, "F5": {"Vzz_1e21_V_per_m2": 6.57, "asymmetry": 0.31}, "F6": {"Vzz_1e21_V_per_m2": -3.73, "asymmetry": 0.81}, "F7": {"Vzz_1e21_V_per_m2": -3.47, "asymmetry": 0.62}, "F8": {"Vzz_1e21_V_per_m2": 4.59, "asymmetry": 0.37}, "F9": {"Vzz_1e21_V_per_m2": 3.01, "asymmetry": 0.29}, "F10": {"Vzz_1e21_V_per_m2": 2.77, "asymmetry": 0.59}}}, "structure": {"cell": {"a": 8.174, "b": 13.83, "c": 8.259, "beta": 100.62}, "sites": [["Rb", "4e", 0.2136, 0.0174, 0.3009], ["Rb", "4e", 0.285, 0.0123, 0.7788], ["U", "4e", 0.0634, 0.7496, 0.5606], ["U", "4e", 0.4948, 0.7498, 0.4253], ["F", "4e", 0.0486, 0.5944, 1.0312], ["F", "4e", 0.0285, 0.1078, 0.8956], ["F", "4e", 0.0264, 0.1933, 0.2072], ["F", "4e", 0.2164, 0.6907, 0.8317], ["F", "4e", 0.2191, 0.2216, 0.5074], ["F", "4e", 0.2827, 0.6496, 0.5015], ["F", "4e", 0.3432, 0.6863, 0.1588], ["F", "4e", 0.4054, 0.2046, 0.8052], ["F", "4e", 0.4173, 0.1038, 0.1023], ["F", "4e", 0.4842, 0.0944, 0.5554]], "relaxed_in": "r²SCAN+U (U = 1 eV on uranium)", "starting_structure": "a measured one from the Crystallography Open Database"}, "ground_state": {"method": "r²SCAN+U", "program": "dft", "energy_above_hull_meV_per_atom": 0, "magnetic_order": "ferromagnetic", "kind_of_order_is_decided_in_this_method": false}, "notes_on_the_results": {"notes": ["In 10²¹ V/m², Vzz comes out as −24.7 (asymmetry 0.70) at U1 and −24.5 (asymmetry 0.97) at U2. That isn't given as a value, since the f shell may be partly filled, and this calculation can't be relied on for which of its orbitals are filled.", "Where the asymmetry is near 1, Vzz's sign and axis say little.", "The remaining notes are on the crystal's structure and ground state.", "The magnetic order is undecided, since the lowest states are too close to rank with confidence.", "The electrons with a U may settle in several states, and this is the lowest that a search found in this cell.", "The ground state's band edges weren't searched for again with spin–orbit coupling, so its gap with that may be too wide."]}, "run_times": {"this_property": ["r²SCAN+U single point with electric field gradients (56 atoms, 48 k-points, spin-polarised): 5.8 min on 16 vCPUs (AMD EPYC)."]}}